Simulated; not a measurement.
{"material": "Sc₃Si₅ on Cd₂SeTe(110)", "family": "semiconductors under one contact", "design": {"semiconductor": "Cd2SeTe", "face": "(110)", "contact": "Sc3Si5"}, "name": "Sc₃Si₅ on Cd₂SeTe(110)", "semiconductor": "Cd2SeTe", "semiconductor_face": "(110)", "contact": "Sc3Si5", "contact_structure": "AlB₂ type with ordered vacancies", "contact_space_group": "P-62m", "spin": "none, so any magnetic order is left out", "terminating_element": null, "segregated_element": null, "method": "Periodic cells of alternating semiconductor and contact, each with two interfaces and its own orientation of the contact, which takes the strain. The learned potential PET-MAD chose each cell's endings and arrangement. Our DFT code then relaxed all but the semiconductor's middle in r²SCAN (PAW, 480 eV). A barrier joins r²SCAN's Fermi level to the bulk's HSE06 band edges through the electrostatic potential in that middle, with spin–orbit coupling in the valence edge. It and the interface energy are means of the cell's two interfaces. The interface energy is against the bulk semiconductor and the strained contact, whose strain energy is the learned potential's, at the chemical potentials given, which are in the middle of any range that is left free, and against the pure element for any added atoms. That with no reservoir has each cell at the potentials that favour it least, of those that the two crystals allow with the difference between the two mixed elements held as given. A relaxation has settled once its forces are under 0.12 eV/Å and the next step promises under 0.03 eV, or once they are under 0.35 eV/Å and two steps have gained under 0.03 eV.", "check_against_measurements": {"summary": "The calculated electron barriers were compared with 84 published values, for cleanly laid metals and a few silicides on 16 semiconductors, and their difference between two semiconductors under one contact was 0.42 eV off (root mean square), or 0.38 eV without two partly finished cases. Diamond, SiC, GaN and ZnO were then set aside, as their barriers had been 0.6 to 1.2 eV off in separate checks of changing the contact, and on the other eleven it was 0.30 eV off, against 0.58 eV for predicting none, with barriers that were 0.16 eV too low on average, and nearly 0.4 eV on ZnS, ZnTe and CdTe. The difference between two contacts on one III–V crystal was worse than predicting none, and so was that between two nitrides or other such compounds on Si or Ge. On Ge, counting a later comparison, six of the seven contacts that were calculated under 0.35 eV measure 0.49 to 0.60. The ordered alloys, InAs, GaSb, AlSb, AlP, BP, BAs, BeTe, CdSe, the polar faces of CdS, compound contacts on any of these but Si and Ge, hole barriers, interface energies and the effect of changing the face are unchecked.", "properties": {"electron barrier": {"bar": "missed, with an error in a change of 0.42 eV, against a bar of 0.40 and 1.50 for predicting no change, once two partly finished cases are counted", "least_change_taken_as_resolved": "0.45 eV"}}, "failed": {"a barrier's change between two contacts on one III–V crystal": "an error in a change of 0.22 eV, against a bar of 0.40 and 0.17 for predicting no change", "a barrier's change between two nitrides or other such compounds on Si or Ge": "an error in a change of 0.36 eV, against a bar of 0.40 and 0.26 for predicting no change"}}, "notes": ["every interface is clean and at 0 K; the search lets the outer 3 to 4 Å of each crystal mix, which for a reactive metal can take up most or all of the contact, as that may be only 11 Å thick", "the search is short and can miss the lowest arrangement, and the barriers have no image lowering or band bending", "the k-mesh is shifted to leave out the zone's centre, so states at a band's very edge aren't sampled; a negative barrier means that the Fermi level lies in the band, and its size is rough", "VASP supplied the band edges' small steps from the k-mesh to the true extrema, and the spin–orbit shift", "the two mixed elements' chemical potentials differ as the energies of formation of CdSe and CdTe do, or as nearly as the contact allows", "Cd₂SeTe is an ordered crystal, which stands for the alloy with equal parts", "a parent compound's calculated gap is 0.2 to 0.4 eV too narrow, so this crystal's is probably narrower than the real alloy's"], "caution": "Some of these results are doubtful; see the notes after them.", "electron_barrier_eV": -0.11, "hole_barrier_eV": 1.21, "hse06_band_gap_eV": 1.1, "interface_energy_J_per_m2": 0.13, "interface_energy_with_no_reservoir_J_per_m2": 0.75, "values_are": "means over the cells", "cells_without_a_result": 0, "barrier_standard_error_eV": 0.09, "barrier_standard_error_is": "from the difference between a cell's two interfaces", "chemical_potentials_against_the_elements_eV": {"Cd": -0.55, "Se": -0.95, "Te": -0.55, "Sc": -0.86, "Si": -0.51}, "cells": [{"contact_face": "(11-20)", "contact_strains_percent": [0.9, -0.2], "area_angstrom2": 85.4, "formula": "Cd30Sc31Se19Si40Te15", "electron_barrier_eV": -0.14, "hole_barrier_eV": 1.24, "interface_energy_J_per_m2": -0.13, "k_mesh": [4, 2, 1], "largest_force_eV_per_angstrom": 0.059, "relaxation_settled": true, "thickest_mixed_layer_angstrom": 1.1, "contact_atoms": 71, "contact_atoms_over_3.6_angstrom_from_the_semiconductors": 45, "structure_from_the_learned_potential": {"lattice_angstrom": [[4.501, 6.324, 0.0], [-9.002, 6.324, 0.0], [-3.317, -2.253, 38.368]], "species": ["Sc", "Sc", "Sc", "Sc", "Si", "Si", "Si", "Si", "Si", "Si", "Si", "Si", "Si", "Si", "Sc", "Sc", "Sc", "Sc", "Sc", "Sc", "Se", "Se", "Cd", "Sc", "Cd", "Se", "Cd", "Se", "Te", "Te", "Te", "Cd", "Cd", "Cd", "Se", "Cd", "Se", "Cd", "Se", "Cd", "Cd", "Te", "Cd", "Te", "Cd", "Te", "Se", "Cd", "Se", "Cd", "Se", "Cd", "Cd", "Te", "Cd", "Te", "Cd", "Te", "Se", "Cd", "Se", "Cd", "Se", "Cd", "Cd", "Te", "Cd", "Te", "Cd", "Te", "Se", "Cd", "Se", "Cd", "Se", "Cd", "Cd", "Cd", "Cd", "Te", "Te", "Te", "Se", "Se", "Se", "Sc", "Sc", "Sc", "Sc", "Sc", "Sc", "Si", "Si", "Si", "Si", "Si", "Si", "Si", "Si", "Si", "Si", "Sc", "Sc", "Sc", "Sc", "Sc", "Sc", "Si", "Si", "Si", "Si", "Si", "Si", "Si", "Si", "Si", "Si", "Sc", "Sc", "Sc", "Sc", "Sc", "Sc", "Si", "Si", "Si", "Si", "Si", "Si", "Si", "Si", "Si", "Si", "Sc", "Sc"], "cartesian_positions_angstrom": [[0.464, 8.975, -16.695], [-2.708, 11.172, -16.692], [-1.837, 5.749, -16.68], [-4.969, 7.999, -16.679], [-2.276, 8.489, -16.224], [-4.532, 5.315, -15.928], [-5.498, 10.766, -15.646], [1.143, 6.078, -15.562], [-7.845, 7.634, -15.484], [-1.155, 2.941, -15.416], [-0.728, 7.403, -14.819], [-3.706, 9.516, -14.564], [-2.952, 4.196, -14.447], [-6.104, 6.399, -14.393], [-6.318, 9.127, -13.747], [-3.408, 6.863, -13.732], [-1.088, 10.061, -13.717], [-0.338, 4.925, -13.642], [1.774, 7.811, -13.629], [-4.279, 12.065, -13.628], [2.148, 5.245, -12.625], [-0.866, 7.499, -12.469], [0.12, 2.126, -12.408], [-6.272, 6.689, -11.588], [-4.191, 8.882, -11.549], [-4.285, 5.083, -11.456], [-1.82, 3.869, -11.245], [-3.699, 11.422, -11.031], [-2.333, 8.015, -9.171], [-2.284, 1.668, -9.237], [-6.685, 8.086, -9.093], [-4.469, 6.252, -8.763], [0.008, 0.103, -8.788], [-0.073, 6.564, -8.549], [-4.52, 4.655, -6.712], [-2.298, 9.523, -6.794], [-4.484, 11.096, -6.74], [2.299, 3.315, -6.693], [-0.017, 4.689, -6.743], [-2.273, 3.165, -6.816], [-4.501, 6.213, -4.5], [-2.25, 7.905, -4.5], [-4.501, 12.537, -4.5], [-6.751, 7.905, -4.5], [0.0, 6.213, -4.5], [2.25, 7.905, -4.5], [-4.501, 4.744, -2.25], [-2.25, 9.598, -2.25], [-4.501, 11.068, -2.25], [2.25, 3.273, -2.25], [0.0, 4.744, -2.25], [-2.25, 3.273, -2.25], [-4.501, 6.213, 0.0], [-2.25, 7.905, 0.0], [-4.501, 12.537, 0.0], [-6.751, 7.905, 0.0], [0.0, 6.213, 0.0], [2.25, 7.905, 0.0], [-4.501, 4.744, 2.25], [-2.25, 9.598, 2.25], [-4.501, 11.068, 2.25], [2.25, 3.273, 2.25], [0.0, 4.744, 2.25], [-2.25, 3.273, 2.25], [-4.501, 6.213, 4.5], [-2.25, 7.905, 4.5], [-4.501, 12.537, 4.5], [-6.751, 7.905, 4.5], [0.0, 6.213, 4.5], [2.25, 7.905, 4.5], [-4.47, 4.611, 6.657], [-2.302, 9.547, 6.783], [-4.567, 11.004, 6.702], [2.202, 3.135, 6.866], [0.0, 4.68, 6.63], [-2.182, 3.139, 6.887], [-4.398, 6.359, 8.559], [0.002, 6.435, 8.619], [-0.023, -0.145, 8.823], [-6.747, 7.86, 9.23], [-2.264, 8.117, 9.218], [-2.269, 1.624, 9.364], [-0.151, 4.402, 10.258], [-4.757, 10.689, 10.964], [-4.11, 5.101, 11.032], [-4.421, 7.818, 11.884], [-6.688, 4.643, 12.021], [1.615, 3.624, 12.027], [-3.657, 2.561, 12.096], [-1.506, 5.635, 12.116], [3.799, 6.73, 12.192], [1.21, 6.24, 12.905], [-1.845, 8.35, 12.856], [-6.996, 7.263, 12.862], [-1.098, 3.023, 12.943], [-3.659, 9.615, 13.858], [-5.195, 5.996, 13.873], [-2.739, 4.199, 14.158], [2.841, 5.058, 14.16], [-0.329, 7.288, 14.289], [0.469, 1.983, 14.287], [0.054, 4.632, 15.093], [-2.193, 1.467, 15.158], [-8.198, 5.736, 15.255], [-5.985, 8.848, 15.232], [-5.195, 3.536, 15.251], [-2.879, 6.739, 15.25], [-5.573, 6.226, 16.165], [-3.314, 9.363, 16.158], [-2.237, 3.882, 16.506], [0.147, 6.934, 16.638], [-0.018, 2.323, 16.62], [2.347, 5.378, 16.497], [-7.16, 7.335, 17.39], [-4.876, 10.466, 17.426], [-4.006, 5.119, 17.42], [-1.722, 8.258, 17.399], [-6.694, 4.634, 18.335], [-4.441, 7.795, 18.34], [-3.768, 2.579, 18.496], [-1.52, 5.743, 18.497], [-0.636, 0.354, 18.471], [1.633, 3.543, 18.473], [-1.08, 3.059, 18.944], [1.178, 6.216, 19.039], [-6.71, 7.02, 19.733], [-4.423, 10.157, 19.78], [-4.434, 5.41, 19.758], [-2.176, 8.573, 19.75], [-2.58, 4.113, 20.515], [-0.319, 7.27, 20.565], [0.436, 1.996, 20.442], [2.701, 5.143, 20.541], [-2.196, 1.45, 21.433], [0.07, 4.644, 21.432]]}, "structure_relaxed_in_r2scan": {"lattice_angstrom": [[4.501, 6.324, 0.0], [-9.002, 6.324, 0.0], [-3.297, -2.305, 38.286]], "species": ["Sc", "Sc", "Sc", "Sc", "Si", "Si", "Si", "Si", "Si", "Si", "Si", "Si", "Si", "Si", "Sc", "Sc", "Sc", "Sc", "Sc", "Sc", "Se", "Se", "Cd", "Sc", "Cd", "Se", "Cd", "Se", "Te", "Te", "Te", "Cd", "Cd", "Cd", "Se", "Cd", "Se", "Cd", "Se", "Cd", "Cd", "Te", "Cd", "Te", "Cd", "Te", "Se", "Cd", "Se", "Cd", "Se", "Cd", "Cd", "Te", "Cd", "Te", "Cd", "Te", "Se", "Cd", "Se", "Cd", "Se", "Cd", "Cd", "Te", "Cd", "Te", "Cd", "Te", "Se", "Cd", "Se", "Cd", "Se", "Cd", "Cd", "Cd", "Cd", "Te", "Te", "Te", "Se", "Se", "Se", "Sc", "Sc", "Sc", "Sc", "Sc", "Sc", "Si", "Si", "Si", "Si", "Si", "Si", "Si", "Si", "Si", "Si", "Sc", "Sc", "Sc", "Sc", "Sc", "Sc", "Si", "Si", "Si", "Si", "Si", "Si", "Si", "Si", "Si", "Si", "Sc", "Sc", "Sc", "Sc", "Sc", "Sc", "Si", "Si", "Si", "Si", "Si", "Si", "Si", "Si", "Si", "Si", "Sc", "Sc"], "cartesian_positions_angstrom": [[0.478, 9.025, -16.614], [-2.73, 11.243, -16.603], [-1.836, 5.782, -16.606], [-4.997, 8.045, -16.582], [-2.293, 8.548, -16.229], [-4.534, 5.353, -15.821], [-5.461, 10.768, -15.555], [1.089, 6.162, -15.469], [-7.876, 7.706, -15.337], [-1.162, 2.999, -15.37], [-0.78, 7.481, -14.764], [-3.648, 9.522, -14.492], [-2.94, 4.244, -14.373], [-6.092, 6.43, -14.309], [-6.222, 9.137, -13.607], [-3.398, 6.886, -13.662], [-1.064, 10.093, -13.656], [-0.368, 5.006, -13.501], [1.738, 7.885, -13.517], [-4.24, 12.049, -13.528], [2.188, 5.283, -12.606], [-0.876, 7.555, -12.404], [0.13, 2.148, -12.447], [-6.226, 6.629, -11.506], [-4.132, 8.782, -11.316], [-4.2, 5.039, -11.379], [-1.532, 3.904, -10.821], [-3.66, 11.378, -10.981], [-2.285, 7.974, -9.115], [-2.428, 1.521, -9.266], [-6.663, 8.089, -9.049], [-4.438, 6.217, -8.744], [-0.025, 0.15, -8.808], [-0.229, 5.895, -9.261], [-4.494, 4.628, -6.674], [-2.29, 9.544, -6.805], [-4.489, 11.109, -6.739], [2.231, 3.39, -6.674], [-0.062, 4.723, -6.752], [-2.242, 3.11, -6.89], [-4.501, 6.213, -4.5], [-2.25, 7.905, -4.5], [-4.501, 12.537, -4.5], [-6.751, 7.905, -4.5], [0.0, 6.213, -4.5], [2.25, 7.905, -4.5], [-4.501, 4.744, -2.25], [-2.25, 9.598, -2.25], [-4.501, 11.068, -2.25], [2.25, 3.273, -2.25], [0.0, 4.744, -2.25], [-2.25, 3.273, -2.25], [-4.501, 6.213, 0.0], [-2.25, 7.905, 0.0], [-4.501, 12.537, 0.0], [-6.751, 7.905, 0.0], [0.0, 6.213, 0.0], [2.25, 7.905, 0.0], [-4.501, 4.744, 2.25], [-2.25, 9.598, 2.25], [-4.501, 11.068, 2.25], [2.25, 3.273, 2.25], [0.0, 4.744, 2.25], [-2.25, 3.273, 2.25], [-4.501, 6.213, 4.5], [-2.25, 7.905, 4.5], [-4.501, 12.537, 4.5], [-6.751, 7.905, 4.5], [0.0, 6.213, 4.5], [2.25, 7.905, 4.5], [-4.485, 4.612, 6.641], [-2.321, 9.566, 6.79], [-4.592, 10.999, 6.679], [2.175, 3.139, 6.883], [-0.014, 4.692, 6.623], [-2.195, 3.16, 6.894], [-4.449, 6.329, 8.592], [-0.018, 6.417, 8.672], [-0.078, -0.176, 8.841], [-6.79, 7.833, 9.216], [-2.302, 8.093, 9.187], [-2.292, 1.63, 9.35], [-0.15, 4.352, 10.25], [-4.762, 10.684, 10.984], [-4.097, 5.072, 11.048], [-4.402, 7.794, 11.902], [-6.677, 4.64, 12.052], [1.611, 3.623, 12.044], [-3.635, 2.541, 12.126], [-1.465, 5.624, 12.129], [3.825, 6.742, 12.224], [1.237, 6.215, 12.931], [-1.813, 8.331, 12.838], [-6.999, 7.265, 12.853], [-1.087, 3.037, 12.979], [-3.631, 9.579, 13.866], [-5.21, 6.01, 13.896], [-2.741, 4.211, 14.185], [2.868, 5.047, 14.198], [-0.31, 7.277, 14.291], [0.481, 1.984, 14.302], [0.066, 4.628, 15.106], [-2.177, 1.466, 15.153], [-8.164, 5.731, 15.258], [-5.969, 8.827, 15.24], [-5.187, 3.529, 15.256], [-2.869, 6.756, 15.241], [-5.549, 6.218, 16.162], [-3.311, 9.372, 16.144], [-2.223, 3.872, 16.514], [0.142, 6.954, 16.649], [0.003, 2.309, 16.653], [2.352, 5.387, 16.513], [-7.141, 7.332, 17.396], [-4.86, 10.463, 17.424], [-3.996, 5.123, 17.421], [-1.727, 8.262, 17.394], [-6.68, 4.638, 18.303], [-4.435, 7.789, 18.301], [-3.782, 2.607, 18.513], [-1.54, 5.75, 18.511], [-0.601, 0.322, 18.502], [1.679, 3.533, 18.503], [-1.062, 3.051, 18.978], [1.187, 6.215, 19.051], [-6.701, 7.018, 19.737], [-4.441, 10.172, 19.766], [-4.412, 5.402, 19.751], [-2.162, 8.571, 19.721], [-2.572, 4.116, 20.517], [-0.314, 7.274, 20.559], [0.459, 1.987, 20.456], [2.699, 5.153, 20.576], [-2.182, 1.458, 21.417], [0.078, 4.632, 21.424]]}}, {"contact_face": "(10-11)", "contact_strains_percent": [0.8, 0.4], "area_angstrom2": 85.4, "formula": "Cd30Sc29Se18Si40Te15", "electron_barrier_eV": -0.01, "hole_barrier_eV": 1.11, "interface_energy_J_per_m2": 0.21, "rough_electron_barriers_at_the_semiconductors_upper_and_lower_faces_from_the_field_in_its_middle_eV": [-0.22, 0.19], "k_mesh": [4, 2, 1], "largest_force_eV_per_angstrom": 0.11, "relaxation_settled": true, "thickest_mixed_layer_angstrom": 0.8, "contact_atoms": 69, "contact_atoms_over_3.6_angstrom_from_the_semiconductors": 47, "structure_from_the_learned_potential": {"lattice_angstrom": [[0.0, 6.324, 0.0], [-13.502, 0.0, 0.0], [-3.453, -0.407, 37.758]], "species": ["Sc", "Sc", "Si", "Si", "Si", "Si", "Sc", "Sc", "Si", "Si", "Sc", "Sc", "Si", "Si", "Si", "Si", "Sc", "Sc", "Se", "Sc", "Se", "Se", "Cd", "Te", "Cd", "Te", "Cd", "Te", "Cd", "Se", "Cd", "Se", "Cd", "Se", "Cd", "Cd", "Te", "Cd", "Te", "Cd", "Te", "Se", "Cd", "Se", "Cd", "Se", "Cd", "Cd", "Te", "Cd", "Te", "Cd", "Te", "Se", "Cd", "Se", "Cd", "Se", "Cd", "Cd", "Te", "Cd", "Te", "Cd", "Te", "Se", "Cd", "Se", "Cd", "Se", "Cd", "Cd", "Cd", "Te", "Cd", "Te", "Te", "Se", "Cd", "Se", "Cd", "Sc", "Sc", "Se", "Sc", "Sc", "Si", "Si", "Si", "Si", "Sc", "Sc", "Si", "Si", "Sc", "Sc", "Si", "Si", "Si", "Si", "Sc", "Sc", "Si", "Si", "Si", "Si", "Sc", "Sc", "Si", "Si", "Sc", "Sc", "Si", "Si", "Si", "Si", "Sc", "Sc", "Si", "Si", "Si", "Si", "Sc", "Sc", "Si", "Si", "Sc", "Sc", "Si", "Si", "Si", "Si"], "cartesian_positions_angstrom": [[-1.924, 0.269, -15.603], [-8.718, 3.314, -15.512], [-4.557, 1.116, -15.045], [-11.338, 4.304, -14.928], [-4.123, 5.085, -14.746], [-11.142, 1.986, -14.608], [-7.152, 6.294, -14.379], [-0.357, 3.145, -14.407], [-3.038, 2.569, -13.954], [-9.836, 5.594, -13.604], [-12.648, 6.212, -13.471], [-5.664, 3.229, -13.38], [-1.974, 5.147, -13.357], [-9.091, 1.68, -13.274], [-8.27, 4.017, -12.872], [-1.493, 1.123, -12.865], [-4.102, 0.161, -12.415], [-10.9, 3.355, -12.132], [-6.523, 1.12, -12.063], [-2.313, 3.342, -11.4], [-13.216, 4.52, -11.324], [-4.692, 4.433, -10.822], [-7.627, 3.939, -10.318], [-11.076, 1.662, -9.487], [-8.974, 6.052, -9.101], [-2.201, 1.51, -9.116], [-13.278, 6.244, -9.062], [-6.89, 1.664, -8.723], [-4.619, 0.023, -8.731], [-9.142, 4.746, -6.691], [-11.259, 3.08, -6.927], [-4.47, 4.701, -6.686], [-6.845, 3.429, -6.58], [0.058, 4.727, -6.849], [-2.187, 3.224, -6.802], [-9.002, 6.213, -4.5], [-11.252, 1.58, -4.5], [-4.501, 6.213, -4.5], [-6.751, 1.58, -4.5], [0.0, 6.213, -4.5], [-2.25, 1.58, -4.5], [-9.002, 4.744, -2.25], [-11.252, 3.273, -2.25], [-4.501, 4.744, -2.25], [-6.751, 3.273, -2.25], [0.0, 4.744, -2.25], [-2.25, 3.273, -2.25], [-9.002, 6.213, 0.0], [-11.252, 1.58, 0.0], [-4.501, 6.213, 0.0], [-6.751, 1.58, 0.0], [0.0, 6.213, 0.0], [-2.25, 1.58, 0.0], [-9.002, 4.744, 2.25], [-11.252, 3.273, 2.25], [-4.501, 4.744, 2.25], [-6.751, 3.273, 2.25], [0.0, 4.744, 2.25], [-2.25, 3.273, 2.25], [-9.002, 6.213, 4.5], [-11.252, 1.58, 4.5], [-4.501, 6.213, 4.5], [-6.751, 1.58, 4.5], [0.0, 6.213, 4.5], [-2.25, 1.58, 4.5], [-8.929, 4.725, 6.723], [-11.178, 3.273, 6.75], [-4.578, 4.718, 6.786], [-6.785, 3.126, 6.869], [-0.022, 4.618, 6.577], [-2.329, 3.244, 6.773], [-0.031, 0.112, 8.443], [-4.504, 0.036, 8.837], [-11.19, 1.522, 8.95], [-8.895, 6.063, 9.051], [-2.264, 1.704, 9.152], [-6.702, 1.693, 9.547], [-0.106, 4.786, 10.551], [-9.364, 4.155, 10.993], [-4.343, 4.864, 11.269], [-11.857, 2.955, 11.38], [-2.017, 3.366, 11.591], [-7.003, 5.985, 11.745], [-9.742, 0.62, 12.36], [-12.351, 6.041, 12.644], [-5.522, 2.944, 12.736], [-1.411, 0.823, 13.137], [-8.026, 3.784, 13.254], [-1.077, 4.806, 13.684], [-7.45, 1.42, 13.74], [-3.745, 5.836, 13.86], [-10.513, 2.678, 13.978], [-13.243, 2.171, 14.111], [-6.537, 5.296, 14.34], [-9.219, 5.894, 14.81], [-2.443, 2.741, 14.866], [-12.32, 4.587, 14.95], [-5.311, 1.508, 15.089], [-4.968, 3.854, 15.364], [-11.836, 0.632, 15.379], [-7.644, 2.953, 15.944], [-0.918, 6.16, 15.985], [-10.32, 3.891, 16.438], [-3.518, 0.678, 16.456], [-9.988, 1.519, 16.66], [-3.176, 4.659, 16.723], [-12.808, 2.747, 16.998], [-6.044, 5.891, 17.033], [-2.007, 2.238, 17.529], [-8.781, 5.406, 17.503], [-11.504, 5.906, 17.998], [-4.743, 2.731, 17.945], [-0.877, 4.653, 18.317], [-7.658, 1.485, 18.277], [-0.518, 0.69, 18.61], [-7.272, 3.854, 18.542], [-3.142, 6.095, 19.094], [-9.911, 2.93, 19.084], [-12.543, 3.86, 19.626], [-5.776, 0.707, 19.561], [-12.176, 1.495, 19.893], [-5.426, 4.665, 19.836], [-1.552, 2.739, 20.229], [-8.304, 5.89, 20.192], [-4.274, 2.251, 20.653], [-11.034, 5.39, 20.694], [-0.217, 5.914, 21.228], [-7.006, 2.742, 21.082], [-3.114, 4.649, 21.467], [-9.887, 1.49, 21.503], [-2.761, 0.672, 21.719], [-9.522, 3.847, 21.728]]}, "structure_relaxed_in_r2scan": {"lattice_angstrom": [[0.0, 6.324, 0.0], [-13.502, 0.0, 0.0], [-3.484, -0.401, 37.709]], "species": ["Sc", "Sc", "Si", "Si", "Si", "Si", "Sc", "Sc", "Si", "Si", "Sc", "Sc", "Si", "Si", "Si", "Si", "Sc", "Sc", "Se", "Sc", "Se", "Se", "Cd", "Te", "Cd", "Te", "Cd", "Te", "Cd", "Se", "Cd", "Se", "Cd", "Se", "Cd", "Cd", "Te", "Cd", "Te", "Cd", "Te", "Se", "Cd", "Se", "Cd", "Se", "Cd", "Cd", "Te", "Cd", "Te", "Cd", "Te", "Se", "Cd", "Se", "Cd", "Se", "Cd", "Cd", "Te", "Cd", "Te", "Cd", "Te", "Se", "Cd", "Se", "Cd", "Se", "Cd", "Cd", "Cd", "Te", "Cd", "Te", "Te", "Se", "Cd", "Se", "Cd", "Sc", "Sc", "Se", "Sc", "Sc", "Si", "Si", "Si", "Si", "Sc", "Sc", "Si", "Si", "Sc", "Sc", "Si", "Si", "Si", "Si", "Sc", "Sc", "Si", "Si", "Si", "Si", "Sc", "Sc", "Si", "Si", "Sc", "Sc", "Si", "Si", "Si", "Si", "Sc", "Sc", "Si", "Si", "Si", "Si", "Sc", "Sc", "Si", "Si", "Sc", "Sc", "Si", "Si", "Si", "Si"], "cartesian_positions_angstrom": [[-1.929, 0.291, -15.56], [-8.716, 3.346, -15.513], [-4.579, 1.139, -15.034], [-11.302, 4.247, -14.917], [-4.197, 5.124, -14.741], [-11.04, 1.907, -14.582], [-7.113, 6.296, -14.38], [-0.304, 3.119, -14.332], [-3.029, 2.508, -13.934], [-9.852, 5.683, -13.638], [-12.604, 6.209, -13.509], [-5.682, 3.223, -13.368], [-2.043, 5.102, -13.386], [-8.959, 1.749, -13.251], [-8.258, 4.094, -12.86], [-1.482, 1.083, -12.811], [-4.111, 0.177, -12.412], [-10.868, 3.382, -12.214], [-6.544, 1.1, -12.029], [-2.349, 3.293, -11.413], [-13.267, 4.471, -11.416], [-4.7, 4.418, -10.812], [-7.602, 3.974, -10.304], [-11.112, 1.634, -9.482], [-8.986, 6.045, -9.101], [-2.234, 1.497, -9.105], [-13.325, 6.245, -9.083], [-6.901, 1.664, -8.696], [-4.654, 0.005, -8.745], [-9.144, 4.745, -6.665], [-11.246, 3.078, -6.954], [-4.457, 4.7, -6.664], [-6.84, 3.45, -6.59], [0.059, 4.727, -6.848], [-2.184, 3.229, -6.818], [-9.002, 6.213, -4.5], [-11.252, 1.58, -4.5], [-4.501, 6.213, -4.5], [-6.751, 1.58, -4.5], [0.0, 6.213, -4.5], [-2.25, 1.58, -4.5], [-9.002, 4.744, -2.25], [-11.252, 3.273, -2.25], [-4.501, 4.744, -2.25], [-6.751, 3.273, -2.25], [0.0, 4.744, -2.25], [-2.25, 3.273, -2.25], [-9.002, 6.213, 0.0], [-11.252, 1.58, 0.0], [-4.501, 6.213, 0.0], [-6.751, 1.58, 0.0], [0.0, 6.213, 0.0], [-2.25, 1.58, 0.0], [-9.002, 4.744, 2.25], [-11.252, 3.273, 2.25], [-4.501, 4.744, 2.25], [-6.751, 3.273, 2.25], [0.0, 4.744, 2.25], [-2.25, 3.273, 2.25], [-9.002, 6.213, 4.5], [-11.252, 1.58, 4.5], [-4.501, 6.213, 4.5], [-6.751, 1.58, 4.5], [0.0, 6.213, 4.5], [-2.25, 1.58, 4.5], [-8.934, 4.716, 6.705], [-11.177, 3.265, 6.786], [-4.571, 4.72, 6.765], [-6.786, 3.13, 6.889], [-0.02, 4.611, 6.56], [-2.328, 3.252, 6.79], [-0.013, 0.137, 8.409], [-4.503, 0.036, 8.834], [-11.168, 1.501, 8.969], [-8.87, 5.964, 9.105], [-2.251, 1.704, 9.147], [-6.689, 1.687, 9.532], [-0.093, 4.794, 10.506], [-9.445, 4.16, 11.121], [-4.322, 4.893, 11.263], [-11.906, 2.943, 11.432], [-1.992, 3.441, 11.569], [-6.984, 5.961, 11.757], [-9.683, 0.63, 12.358], [-12.359, 6.052, 12.641], [-5.492, 3.001, 12.796], [-1.434, 0.789, 13.124], [-7.993, 3.783, 13.27], [-1.07, 4.77, 13.719], [-7.407, 1.406, 13.749], [-3.761, 5.801, 13.92], [-10.483, 2.682, 13.96], [-13.244, 2.132, 14.152], [-6.537, 5.303, 14.357], [-9.215, 5.892, 14.787], [-2.494, 2.718, 14.871], [-12.245, 4.61, 14.982], [-5.29, 1.511, 15.119], [-4.974, 3.851, 15.386], [-11.806, 0.658, 15.373], [-7.623, 2.975, 15.926], [-0.905, 6.199, 15.954], [-10.307, 3.904, 16.405], [-3.514, 0.673, 16.464], [-9.976, 1.535, 16.639], [-3.162, 4.655, 16.728], [-12.785, 2.732, 17.013], [-6.014, 5.869, 17.048], [-2.009, 2.239, 17.514], [-8.775, 5.408, 17.496], [-11.522, 5.893, 17.936], [-4.775, 2.717, 17.918], [-0.9, 4.641, 18.289], [-7.627, 1.504, 18.294], [-0.536, 0.684, 18.571], [-7.279, 3.867, 18.543], [-3.149, 6.129, 19.085], [-9.924, 2.965, 19.058], [-12.548, 3.869, 19.583], [-5.779, 0.71, 19.568], [-12.213, 1.502, 19.847], [-5.43, 4.665, 19.832], [-1.536, 2.718, 20.232], [-8.294, 5.876, 20.2], [-4.291, 2.253, 20.643], [-11.052, 5.386, 20.653], [-0.288, 5.871, 21.161], [-7.037, 2.736, 21.055], [-3.11, 4.662, 21.471], [-9.945, 1.467, 21.416], [-2.803, 0.697, 21.7], [-9.546, 3.831, 21.705]]}}, {"contact_face": "(10-11)", "contact_strains_percent": [0.8, 0.4], "area_angstrom2": 85.4, "formula": "Cd29Sc28Se18Si40Te15", "electron_barrier_eV": -0.17, "hole_barrier_eV": 1.27, "interface_energy_J_per_m2": 0.31, "rough_electron_barriers_at_the_semiconductors_upper_and_lower_faces_from_the_field_in_its_middle_eV": [-0.37, 0.02], "k_mesh": [4, 2, 1], "largest_force_eV_per_angstrom": 0.105, "relaxation_settled": true, "thickest_mixed_layer_angstrom": 1.7, "contact_atoms": 68, "contact_atoms_over_3.6_angstrom_from_the_semiconductors": 47, "structure_from_the_learned_potential": {"lattice_angstrom": [[0.0, 6.324, 0.0], [-13.502, 0.0, 0.0], [1.722, 0.248, 37.717]], "species": ["Sc", "Sc", "Si", "Si", "Si", "Sc", "Sc", "Si", "Si", "Si", "Sc", "Si", "Sc", "Si", "Si", "Si", "Sc", "Se", "Sc", "Se", "Se", "Cd", "Sc", "Te", "Cd", "Te", "Cd", "Te", "Cd", "Se", "Cd", "Se", "Cd", "Se", "Cd", "Cd", "Te", "Cd", "Te", "Cd", "Te", "Se", "Cd", "Se", "Cd", "Se", "Cd", "Cd", "Te", "Cd", "Te", "Cd", "Te", "Se", "Cd", "Se", "Cd", "Se", "Cd", "Cd", "Te", "Cd", "Te", "Cd", "Te", "Se", "Cd", "Se", "Cd", "Se", "Cd", "Cd", "Cd", "Cd", "Te", "Te", "Te", "Se", "Se", "Sc", "Cd", "Se", "Sc", "Sc", "Si", "Si", "Si", "Sc", "Si", "Sc", "Si", "Si", "Sc", "Sc", "Si", "Si", "Si", "Si", "Sc", "Sc", "Si", "Si", "Si", "Si", "Sc", "Sc", "Si", "Si", "Sc", "Sc", "Si", "Si", "Si", "Si", "Sc", "Sc", "Si", "Si", "Si", "Si", "Sc", "Sc", "Si", "Si", "Sc", "Sc", "Si", "Si", "Si", "Si"], "cartesian_positions_angstrom": [[-8.104, 2.719, -15.841], [-1.347, 5.883, -15.796], [-12.158, 5.279, -15.294], [-5.376, 1.567, -15.255], [-5.442, 3.862, -15.078], [-9.562, 6.004, -14.749], [-2.803, 2.772, -14.742], [-13.398, 1.48, -14.483], [-0.237, 3.816, -14.312], [-7.191, 4.945, -14.081], [-11.111, 2.864, -13.75], [-7.131, 0.987, -13.818], [-4.385, 5.941, -13.589], [-8.379, 3.152, -13.137], [-1.786, 0.759, -13.12], [-1.892, 4.75, -12.927], [-12.688, 5.88, -12.71], [-10.255, 0.648, -12.357], [-0.612, 2.737, -11.72], [-11.791, 3.877, -11.18], [-4.598, 4.893, -11.191], [-7.144, 4.363, -11.028], [-9.515, 2.536, -10.653], [-2.173, 1.829, -9.299], [-8.761, 5.59, -9.144], [-6.965, 1.72, -9.211], [-4.55, 0.132, -9.098], [-11.007, 1.14, -8.686], [-0.108, 0.227, -8.4], [-8.928, 4.659, -6.634], [-11.139, 3.238, -6.752], [-4.528, 4.862, -6.863], [-6.694, 3.195, -6.799], [-0.003, 4.615, -6.685], [-2.368, 3.276, -6.789], [-9.002, 6.213, -4.5], [-11.252, 1.58, -4.5], [-4.501, 6.213, -4.5], [-6.751, 1.58, -4.5], [0.0, 6.213, -4.5], [-2.25, 1.58, -4.5], [-9.002, 4.744, -2.25], [-11.252, 3.273, -2.25], [-4.501, 4.744, -2.25], [-6.751, 3.273, -2.25], [0.0, 4.744, -2.25], [-2.25, 3.273, -2.25], [-9.002, 6.213, 0.0], [-11.252, 1.58, 0.0], [-4.501, 6.213, 0.0], [-6.751, 1.58, 0.0], [0.0, 6.213, 0.0], [-2.25, 1.58, 0.0], [-9.002, 4.744, 2.25], [-11.252, 3.273, 2.25], [-4.501, 4.744, 2.25], [-6.751, 3.273, 2.25], [0.0, 4.744, 2.25], [-2.25, 3.273, 2.25], [-9.002, 6.213, 4.5], [-11.252, 1.58, 4.5], [-4.501, 6.213, 4.5], [-6.751, 1.58, 4.5], [0.0, 6.213, 4.5], [-2.25, 1.58, 4.5], [-8.965, 4.679, 6.774], [-11.208, 3.223, 6.762], [-4.604, 4.743, 6.695], [-6.742, 3.087, 6.903], [0.027, 4.655, 6.652], [-2.339, 3.385, 6.651], [-8.82, 0.088, 8.737], [-13.526, 0.033, 8.614], [-4.519, 0.085, 8.765], [-2.239, 1.686, 8.869], [-11.239, 1.618, 9.179], [-6.726, 1.716, 9.434], [-4.556, 4.517, 10.665], [-0.254, 5.12, 11.029], [-11.335, 6.166, 11.514], [-2.388, 2.455, 11.552], [-8.684, 5.155, 11.649], [-6.221, 5.968, 12.255], [-12.956, 3.005, 12.442], [-3.538, 5.046, 12.727], [-10.406, 2.053, 12.932], [-4.002, 1.022, 13.124], [-1.135, -0.06, 13.439], [-10.926, 4.342, 13.439], [-8.004, 3.256, 13.598], [-5.269, 3.806, 13.939], [-11.953, 0.598, 14.02], [-9.23, -0.014, 14.37], [-2.603, 3.041, 14.483], [-6.119, 1.386, 14.462], [-13.073, 4.371, 14.796], [-13.554, 2.01, 15.037], [-6.712, 5.319, 15.039], [-4.12, 6.105, 15.622], [-10.842, 2.842, 15.64], [-1.518, 5.176, 16.038], [-8.147, 1.973, 16.05], [-1.86, 1.214, 16.389], [-8.529, 4.338, 16.318], [-12.483, -0.022, 16.722], [-5.711, 3.142, 16.658], [-9.724, 0.476, 17.107], [-3.002, 3.65, 17.165], [-0.264, 3.144, 17.606], [-7.026, -0.027, 17.656], [-10.822, 4.39, 17.898], [-4.153, 1.195, 17.977], [-11.225, 2.022, 18.227], [-4.533, 5.155, 18.271], [-8.611, 2.906, 18.755], [-1.857, 6.069, 18.717], [-12.696, 5.15, 19.252], [-5.956, 2.063, 19.277], [-13.032, 1.171, 19.495], [-6.476, 4.442, 19.598], [-10.161, -0.066, 19.785], [-3.423, 3.109, 19.865], [-7.488, 0.588, 20.328], [-0.725, 3.666, 20.315], [-11.502, 3.15, 20.8], [-4.844, -0.092, 20.866], [-8.762, 4.235, 21.22], [-1.754, 1.272, 21.003], [-9.159, 1.873, 21.536], [-2.188, 5.247, 21.363]]}, "structure_relaxed_in_r2scan": {"lattice_angstrom": [[0.0, 6.324, 0.0], [-13.502, 0.0, 0.0], [1.726, 0.25, 37.67]], "species": ["Sc", "Sc", "Si", "Si", "Si", "Sc", "Sc", "Si", "Si", "Si", "Sc", "Si", "Sc", "Si", "Si", "Si", "Sc", "Se", "Sc", "Se", "Se", "Cd", "Sc", "Te", "Cd", "Te", "Cd", "Te", "Cd", "Se", "Cd", "Se", "Cd", "Se", "Cd", "Cd", "Te", "Cd", "Te", "Cd", "Te", "Se", "Cd", "Se", "Cd", "Se", "Cd", "Cd", "Te", "Cd", "Te", "Cd", "Te", "Se", "Cd", "Se", "Cd", "Se", "Cd", "Cd", "Te", "Cd", "Te", "Cd", "Te", "Se", "Cd", "Se", "Cd", "Se", "Cd", "Cd", "Cd", "Cd", "Te", "Te", "Te", "Se", "Se", "Sc", "Cd", "Se", "Sc", "Sc", "Si", "Si", "Si", "Sc", "Si", "Sc", "Si", "Si", "Sc", "Sc", "Si", "Si", "Si", "Si", "Sc", "Sc", "Si", "Si", "Si", "Si", "Sc", "Sc", "Si", "Si", "Sc", "Sc", "Si", "Si", "Si", "Si", "Sc", "Sc", "Si", "Si", "Si", "Si", "Sc", "Sc", "Si", "Si", "Sc", "Sc", "Si", "Si", "Si", "Si"], "cartesian_positions_angstrom": [[-8.087, 2.767, -15.838], [-1.335, 5.858, -15.754], [-12.143, 5.19, -15.294], [-5.374, 1.568, -15.158], [-5.428, 3.856, -15.09], [-9.566, 5.973, -14.776], [-2.788, 2.774, -14.708], [-13.465, 1.497, -14.451], [-0.226, 3.805, -14.304], [-7.124, 5.004, -14.101], [-11.131, 2.873, -13.761], [-7.248, 1.035, -13.882], [-4.331, 5.884, -13.621], [-8.336, 3.199, -13.134], [-1.801, 0.75, -13.074], [-1.868, 4.747, -12.924], [-12.7, 5.865, -12.73], [-10.259, 0.644, -12.387], [-0.563, 2.734, -11.76], [-11.775, 3.89, -11.16], [-4.582, 4.859, -11.144], [-7.12, 4.37, -11.027], [-9.533, 2.54, -10.69], [-2.188, 1.844, -9.284], [-8.787, 5.556, -9.168], [-6.995, 1.704, -9.186], [-4.559, 0.146, -9.126], [-11.032, 1.116, -8.686], [-0.149, 0.232, -8.397], [-8.934, 4.649, -6.603], [-11.14, 3.229, -6.79], [-4.525, 4.87, -6.837], [-6.696, 3.21, -6.821], [-0.003, 4.618, -6.666], [-2.371, 3.285, -6.813], [-9.002, 6.213, -4.5], [-11.252, 1.58, -4.5], [-4.501, 6.213, -4.5], [-6.751, 1.58, -4.5], [0.0, 6.213, -4.5], [-2.25, 1.58, -4.5], [-9.002, 4.744, -2.25], [-11.252, 3.273, -2.25], [-4.501, 4.744, -2.25], [-6.751, 3.273, -2.25], [0.0, 4.744, -2.25], [-2.25, 3.273, -2.25], [-9.002, 6.213, 0.0], [-11.252, 1.58, 0.0], [-4.501, 6.213, 0.0], [-6.751, 1.58, 0.0], [0.0, 6.213, 0.0], [-2.25, 1.58, 0.0], [-9.002, 4.744, 2.25], [-11.252, 3.273, 2.25], [-4.501, 4.744, 2.25], [-6.751, 3.273, 2.25], [0.0, 4.744, 2.25], [-2.25, 3.273, 2.25], [-9.002, 6.213, 4.5], [-11.252, 1.58, 4.5], [-4.501, 6.213, 4.5], [-6.751, 1.58, 4.5], [0.0, 6.213, 4.5], [-2.25, 1.58, 4.5], [-8.978, 4.695, 6.761], [-11.211, 3.225, 6.781], [-4.608, 4.749, 6.686], [-6.75, 3.104, 6.917], [0.026, 4.656, 6.637], [-2.342, 3.389, 6.679], [-8.849, 0.075, 8.781], [-13.523, 0.005, 8.646], [-4.547, 0.079, 8.801], [-2.25, 1.664, 8.862], [-11.263, 1.633, 9.18], [-6.752, 1.737, 9.407], [-4.565, 4.519, 10.682], [-0.245, 5.111, 11.036], [-11.324, 6.179, 11.543], [-2.42, 2.483, 11.554], [-8.713, 5.18, 11.651], [-6.214, 5.867, 12.336], [-12.951, 2.989, 12.465], [-3.55, 5.093, 12.772], [-10.392, 2.071, 12.897], [-4.081, 1.074, 13.183], [-1.131, -0.063, 13.478], [-10.949, 4.356, 13.468], [-8.02, 3.257, 13.6], [-5.268, 3.728, 13.927], [-11.934, 0.628, 14.021], [-9.212, -0.004, 14.374], [-2.547, 3.061, 14.486], [-6.302, 1.282, 14.588], [-13.09, 4.366, 14.802], [-13.528, 2.019, 15.035], [-6.724, 5.232, 15.042], [-4.11, 6.056, 15.595], [-10.854, 2.833, 15.628], [-1.503, 5.17, 16.048], [-8.191, 2.009, 16.052], [-1.827, 1.209, 16.367], [-8.554, 4.38, 16.346], [-12.509, -0.002, 16.722], [-5.732, 3.185, 16.688], [-9.72, 0.474, 17.113], [-2.986, 3.63, 17.155], [-0.23, 3.15, 17.587], [-6.966, 0.031, 17.566], [-10.898, 4.35, 17.953], [-4.135, 1.216, 17.929], [-11.218, 1.994, 18.224], [-4.471, 5.178, 18.229], [-8.593, 2.882, 18.731], [-1.85, 6.065, 18.702], [-12.716, 5.177, 19.263], [-5.928, 2.052, 19.263], [-13.06, 1.201, 19.514], [-6.362, 4.42, 19.497], [-10.155, -0.048, 19.782], [-3.439, 3.13, 19.85], [-7.458, 0.564, 20.267], [-0.712, 3.635, 20.298], [-11.48, 3.157, 20.779], [-4.786, -0.074, 20.842], [-8.704, 4.285, 21.128], [-1.815, 1.228, 21.038], [-9.056, 1.92, 21.443], [-2.138, 5.219, 21.336]]}}], "notes_on_the_results": {"notes": ["in cells 1 and 3 the two interfaces together are rich in the semiconductor's anions, as the search could choose among a face's endings and add atoms; a real contact with fewer to draw on could have another barrier", "at electron barriers under 0.14 eV the Fermi level is inside r²SCAN's own conduction band, whose electrons may hold the barrier up", "in 1 of its 3 cells the two crystals have mixed, so the interface isn't abrupt: the barrier there is that of the mixed layer found, and not of the contact's own crystal and face, and the interface energy includes the heat of that reaction, as far as this thin cell and short search let it go", "the search could add or remove atoms at the chemical potentials given, as if from a reservoir, and the interface energy includes what that gained; had the two crystals been their only source, with pure elements left over or the alloy's proportions shifted, the same cells would give 0.75 J/m², or less if those elements reacted in turn"]}, "run_times": ["structure search with the learned potential PET-MAD, 3 runs (130 to 135 atoms): 677 to 865 s each on 16 vCPUs (AMD EPYC).", "r²SCAN relaxation in our DFT code, 3 runs (130 to 135 atoms): 148 to 318 s each on 16 vCPUs (AMD EPYC, Intel Xeon).", "r²SCAN single point in our DFT code (135 atoms): 821 s on 16 vCPUs (Intel Xeon).", "r²SCAN single point in our DFT code, 2 runs (130 to 132 atoms): 123 to 337 s each on 16 vCPUs (AMD EPYC, Intel Xeon)."]}